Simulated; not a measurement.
{"formula": "Ba3CrO6", "space_group": "Cmc2_1", "property": "orbital make-up of the electronic states", "method": {"name": "r²SCAN, with Löwdin's projections of the states", "program": "our DFT code", "known_error": "In our tests on 61 crystals, our DFT code and VASP agreed within 0.05 eV on a centre and 1 point on a share nine times in ten, but another choice of orbitals often changes a share by 10 to 60% of itself, and typically moves a centre by 0.1 eV, or by 0.3 for an early metal's d and 0.7 for a metal's p."}, "notes": ["Our DFT code projects the states on free atoms' orbitals, made orthogonal by Löwdin's method, and our own script averages over energy, so counts and shares are approximate.", "A shell's centre is the mean energy of the middle 80% of its filled states, over all its element's atoms, and its marks are the means around their 10% and 90% points. Its count includes its share of the bonds, so a formally empty shell has one too.", "What a shell has below the lowest energy that is counted, as in the 2s bands of N, O and F, is left out, so its count can be short.", "Energies are from the valence-band top, and states are counted down to −12 eV, or −17 for Ba 5p. A shell may have gaps between its marks, so its centre is a mean and needn't be a level. Weight in a distant band can pull a mark far out, and the centre too.", "The shares of the highest filled and the lowest empty state are means over any states that are degenerate with them. Those within 0.3 eV can differ, since a flatter band nearby can outweigh that state.", "The rest of the states lies in shells that aren't named, such as most elements' outer s, or in no orbital, as between the atoms. Most metals' empty p shells aren't projected on, so their neighbours' counts and shares take in part of that weight.", "The empty d shell of Ba is projected on for the shares, and not for the counts.", "The d shell of Ba is wide enough to take in part of the neighbours' states, so its weight in the filled states can be too high.", "These states are calculated without spin–orbit coupling, which would split Ba 5p."], "values": {"filled_shells": {"Ba 5p": {"electrons_per_atom": 5.9, "centre_eV": -10.92, "lower_mark_eV": -11.5, "upper_mark_eV": -9.7}, "Cr 3d": {"electrons_per_atom": 3.9, "centre_eV": -5.67, "lower_mark_eV": -5.9, "upper_mark_eV": -5.5}, "O 2p": {"electrons_per_atom": 5.0, "centre_eV": -2.95, "lower_mark_eV": -5.7, "upper_mark_eV": -0.5}}, "shares_within_0.3_eV_of_the_valence_band_top_percent": {"O 2p": 86, "Ba 5d": 6, "Cr 3d": 1, "the rest": 7}, "shares_within_0.3_eV_of_the_conduction_band_bottom_percent": {"Cr 3d": 54, "O 2p": 38, "Ba 5d": 3, "the rest": 5}, "shares_of_the_highest_filled_state_percent": {"O 2p": 91, "Ba 5d": 4, "the rest": 4}, "shares_of_the_lowest_empty_state_percent": {"Cr 3d": 54, "O 2p": 35, "Ba 5d": 5, "the rest": 5}}, "structure": {"cell": {"a": 10.083, "b": 12.743, "c": 6.285}, "sites": [["Ba", "4a", 0, 0.0964, 0], ["Ba", "8b", 0.206, 0.4017, 0.0157], ["Cr", "4a", 0, 0.3142, 0.5646], ["O", "4a", 0, 0.3038, 0.3037], ["O", "4a", 0, 0.4385, 0.6426], ["O", "8b", 0.1315, 0.2579, 0.6694], ["O", "8b", 0.1624, 0.0046, 0.2599]], "relaxed_in": "r²SCAN", "starting_structure": "a calculated one from the Alexandria database"}, "ground_state": {"method": "r²SCAN", "program": "our DFT code", "energy_above_hull_meV_per_atom": 18, "magnetic_order": "none"}, "notes_on_the_results": {"notes": ["The highest energy at which Ba 5p holds most of the states is −9.80 eV, and the next band begins 3.85 eV above that.", "The remaining notes are on the crystal's structure and ground state.", "At its size, the gap in r²SCAN is typically 20 to 40% too narrow, by our tests, and can be under half the real one."]}, "run_times": {"this_property": ["Our DFT code, r²SCAN single point with density of states, 2 runs (20 atoms, 80 k-points, 441-point k-mesh for the density of states): 54 to 64 s each on 16 vCPUs (AMD EPYC).", "Of these, the runs added for the analysis of the shells (methods run: r²SCAN) used 17 vCPU-minutes.", "Of these, the runs added for the analysis of the band edges (methods run: r²SCAN) used 14 vCPU-minutes.", "A calculation may also rest on runs that weren't added for it."]}}